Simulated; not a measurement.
{"formula": "Ga5Sn", "space_group": "Cmmm", "property": "optical response and colour of a metal", "method": {"name": "r²SCAN", "program": "dft", "known_error": "In our tests on 21 metals, its reflectance near 633 nm missed the measured one by 4 percentage points in the median, but by 19 to 28 in copper, TiN and AuAl₂, and in an earlier test by 38 in VN."}, "notes": ["The spectrum is that of independent particles, without local fields or spin–orbit coupling. The free electrons' damping isn't calculated, but taken as 0.1 eV. The transitions between bands are smeared by 0.1 eV, and their lifetimes, which would smooth peaks and dips, are left out.", "A reflectance is a flat surface's at normal incidence, and the colour is that of its mirror reflection in daylight. They and ε are means over polarisations. The film is free-standing and has that mean ε, and the sunlight is AM1.5G. The sphere is far smaller than the wavelength, and a value for a range is a mean over photon energy.", "The lowest plasmon is taken as the first energy at which ε₁ rises through zero with an ε₂ under 2, or under 5 if that zero is sharp. The strongest peak of energy loss can lie far higher. Over 8 eV ε₁ often grazes zero, so the plasmon can be many eV wide, and another zero could have counted. Its energy hasn't been tested against measurement.", "The remaining notes are on the crystal's structure and ground state.", "r²SCAN puts grey tin, the reference for Sn, about 0.1 eV per atom too far below white tin, the metal (against the real difference in Mehl et al., arXiv:2010.07168). So a metal's formation energy can be about 0.1 eV too high for each Sn atom, as our fit to measured intermetallics also finds, with a wide scatter. That changes its energy above the hull only where elemental Sn is a competing phase."], "structure": {"cell": {"a": 4.806, "b": 12.269, "c": 4.009}, "sites": [["Ga", "2a", 0, 0, 0], ["Ga", "4i", 0, 0.3164, 0], ["Ga", "4j", 0, 0.1641, 0.5], ["Sn", "2c", 0.5, 0, 0.5]], "relaxed_in": "r²SCAN", "starting_structure": "a calculated one from the Alexandria database"}, "values": {"unscreened_plasma_energy_of_free_electrons_eV": 10.92, "least_unscreened_plasma_energy_over_polarisations_eV": 10.74, "polarisation_of_plasmon_and_onset": "none, as they are those of the mean ε", "lowest_plasmon_eV": 13.55, "interband_onset_eV": null, "reflectance_percent": {"450 nm": 91, "550 nm": 90, "633 nm": 89, "650 nm": 88}, "permittivity_at_633_nm": {"ε1": -54, "ε2": 29}, "interband_ε2": {"0.5 eV": 96, "0.75 eV": 53, "1 eV": 49, "1.25 eV": 54, "1.5 eV": 47, "2 eV": 25, "3 eV": 6.0, "5 eV": 1.2}, "plasmonic_quality_−ε1/ε2_at_633_nm": 1.9, "colour_CIELAB": {"L*": 96, "a*": 0, "b*": -1, "C*": 1}, "sunlight_absorbed_by_an_opaque_piece_percent": 10, "daylight_through_a_10_nm_film_percent": 8, "width_of_hyperbolic_range_eV": 0.0, "absorption_of_a_small_sphere_in_water_um2_per_um3": {"400 to 700 nm": 2.6, "700 to 1350 nm": 0.95}, "mean_interband_ε2_from_800_to_2500_nm": 55}, "ground_state": {"method": "r²SCAN", "program": "dft", "energy_above_hull_meV_per_atom": 171, "magnetic_order": "none"}, "notes_on_the_results": {"notes": ["The free electrons' plasma energy is 10.92 eV (11.1 along a, 10.7 along b and 10.9 along c). With the transitions between bands, the lowest plasmon lies at 13.55 eV, where the mean ε₁ rises through zero and ε₂, with the free electrons' part, is 0.08.", "The mean ε₂ of the transitions between bands is already over 1 at 0.3 eV, the lowest energy that is looked at, so no onset is given. A clear window, in which it stays under 1 just above the plasmon, is looked for only where the plasmon lies under 5 eV.", "The absorption of a small sphere of it in water has no strong, clear peak between 0.5 and 5 eV, but rises to 27 μm² per μm³ by 5 eV. The sphere's plasmon needs ε₁ near −3.5 and a small ε₂."]}, "run_times": {"this_property": ["r²SCAN single point with independent-particle optics (6 atoms, 540 k-points, 270-point k-mesh for the optics, 77 bands, k·p interpolation between the k-points): 87 s on 4 vCPUs (AMD EPYC)."]}}